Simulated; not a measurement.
{"material": "amorphous SiO₂/largely crystalline HfO₂ with an oxide layer of 75% B and 25% Li", "family": "dipole layers between amorphous silica and largely crystalline hafnia", "design": {"dopant": "Li", "codopant": "B", "share": 75}, "added_cations_1e14_per_cm2": {"B": 5.44, "Li": 1.81}, "method": "Learned potentials made this structure. NEP89 quenched the two films, and PET-MAD relaxed them, and then, with every mass set to 25 u, melted the middle of the stack at 5000 K, held it at 3200 K for 4.5 ps, cooled it to 1400 K in 9 ps and then to 100 K, and relaxed it. r²SCAN at 500 eV (PAW, Γ point, dipole correction) then relaxed it for up to 12 steps, towards 0.12 eV/Å. Atoms tagged 0 stayed where the potentials put them, and those tagged 2 moved as one body. The undoped stacks' and crystalline oxides' values were calculated beforehand in the DFT code, with the same PAW files. A threshold shift is the vacuum step of a blank, which is the same stack with a layer of HfO₂, less this stack's.", "check_against_measurements": "This method missed its check: for six elements, differences between mean shifts were 0.32 V off, where 0.25 was allowed and predicting no change gives 0.44. That supports a large change's direction, and not its size. The other quantities are unchecked. No measured shift was compared for B. No measured shift was compared for Li.", "limits": "There is no silicon channel, gate metal or fixed charge, and the layer was put at the interface by hand. The potentials have no explicit long-range electrostatics. PET-MAD's energies favour large dipoles more than r²SCAN's do, so it probably exaggerates differences between layers. The slab's free faces can set its gap. The melt's height is fixed by an assumed volume for each oxide, which the added thickness mostly repeats.", "note": "This is one small glass. Its step scatters from glass to glass by 0.6 to 1.2 V, depending on the layer, so only the mean of many is a prediction. A state's shares are as the DFT code divides it among the atoms, and another division would give other shares.", "zero_of_the_shifts": "The blank only adds HfO₂ to HfO₂, which should shift nothing, yet its vacuum step lies 0.26 ± 0.05 V from that of the stack with no layer, for an unknown cause. So the zero of these shifts is unsure by about that much, and those from the blank were mostly more negative than the measured ones.", "threshold_shift_of_all_cells_V": {"mean": -0.619, "standard_error": 0.096, "cells": 128, "mean_from_the_stack_with_no_layer": -0.355}, "r2SCAN": {"vacuum_step_hafnia_less_silica_eV": -0.995, "slab_gap_eV": 4.383, "highest_filled_state_shares": {"Si": 0.0, "O": 0.95, "Hf": 0.04, "B": 0.0, "Li": 0.0}, "lowest_empty_state_shares": {"Si": 0.0, "O": 0.39, "Hf": 0.61, "B": 0.0, "Li": 0.0}, "threshold_shift_V": -0.846, "largest_force_left_eV_per_angstrom": 0.059, "dopants": {"B": {"effective_coordination_number": 2.96, "oxygen_bond_angstrom": 1.37, "share_of_its_oxygens_on_Si": 0.24, "share_of_its_oxygens_on_Hf": 0.71}, "Li": {"effective_coordination_number": 3.77, "oxygen_bond_angstrom": 2.009, "share_of_its_oxygens_on_Si": 0.75, "share_of_its_oxygens_on_Hf": 0.5}}, "Si_O_Si_bridges": 44, "oxygens_on_one_Si": 8, "O_O_bonds": 0}, "structure_from_the_learned_potentials": {"cell_angstrom": [10.5, 10.5, 28.0], "elements": "Si O O O O Si Si O O O Si O Si O O Si Si O Si Si O O O O O O O Si O O Si O O O O O O O Si O Si Si O O Si O Si O O O O Si O O O O Si O O O Si O O Si O O Si O O Si Si Si O O O O Hf O O Hf Hf O O O O O Hf O O O O O Hf O O O Hf O O O O O O Hf O O Hf Hf Hf O O O O O Hf O O Hf Hf Hf O O Hf O O Hf O O O O Hf Hf O O Hf O Hf O Hf Hf O Hf Hf O B B O O O O O B B Li O O B B O O Li O", "tags": "111110100100100011010101010011010011110010011010100100100001111001011011112111211211121112121122212211112122121221111112222221212122112222122222111111111111111111", "positions_angstrom": [[0.985, 3.551, 10.935], [4.945, 8.769, 12.622], [1.091, 0.538, 12.467], [7.125, 9.842, 11.7], [9.652, 6.675, 13.316], [1.683, 9.349, 5.819], [9.108, 6.951, 9.471], [3.358, 4.165, 8.415], [4.925, 0.256, 5.577], [5.821, 6.537, 13.768], [9.61, 0.079, 6.004], [5.833, 0.377, 8.044], [3.857, 2.02, 11.17], [0.012, 7.313, 8.696], [5.95, 8.423, 5.248], [5.747, 9.278, 8.314], [8.714, 2.139, 9.896], [2.339, 2.697, 11.463], [7.364, 8.308, 6.092], [6.596, 3.091, 12.166], [2.105, 6.207, 7.663], [0.279, 4.358, 12.182], [8.967, 1.576, 5.826], [9.967, 9.329, 11.632], [4.511, 8.769, 7.368], [5.421, 9.105, 9.907], [7.072, 8.589, 7.675], [4.584, 9.181, 5.774], [8.765, 0.537, 10.134], [0.321, 1.922, 14.839], [1.116, 0.447, 8.124], [5.029, 3.015, 11.638], [8.209, 4.13, 6.516], [3.106, 8.949, 5.096], [1.055, 6.763, 11.599], [7.874, 10.463, 15.284], [7.603, 2.802, 10.891], [6.895, 2.11, 13.407], [8.014, 2.541, 6.748], [8.266, 6.064, 8.416], [4.522, 7.395, 13.42], [0.682, 6.831, 7.291], [0.907, 7.991, 6.213], [8.368, 8.327, 9.921], [5.502, 9.725, 11.424], [1.533, 2.036, 8.11], [8.521, 9.636, 10.854], [8.243, 2.182, 8.32], [1.503, 4.696, 9.885], [2.145, 10.183, 7.131], [6.48, 2.259, 6.34], [1.122, 0.736, 14.121], [10.131, 0.107, 7.561], [10.202, 5.732, 6.635], [6.717, 4.655, 12.614], [7.892, 6.78, 5.922], [8.597, 5.654, 6.866], [3.987, 2.076, 7.15], [8.492, 9.428, 5.684], [9.257, 6.024, 10.779], [2.518, 7.278, 11.297], [3.194, 6.712, 9.912], [10.229, 2.71, 10.247], [5.31, 1.259, 6.781], [0.48, 10.253, 5.125], [3.735, 1.801, 9.588], [3.064, 2.584, 8.348], [1.105, 10.493, 9.717], [4.482, 0.525, 11.666], [2.675, 5.5, 8.982], [0.984, 9.961, 11.255], [10.277, 5.909, 12.036], [7.482, 5.238, 14.796], [5.694, 5.167, 17.461], [2.073, 9.241, 21.09], [0.77, 9.752, 14.708], [9.173, 1.287, 18.675], [3.944, 10.288, 19.156], [9.072, 9.241, 21.088], [6.346, 1.397, 15.212], [1.841, 6.385, 18.641], [3.824, 8.914, 22.903], [6.28, 2.709, 16.824], [10.494, 4.936, 15.362], [7.466, 2.725, 19.1], [2.069, 1.268, 20.888], [7.515, 4.103, 17.632], [0.187, 5.526, 19.334], [3.727, 5.324, 19.131], [5.572, 3.989, 21.088], [5.834, 0.35, 17.127], [9.073, 3.992, 21.092], [5.63, 6.643, 18.826], [3.581, 7.833, 14.681], [3.822, 1.222, 22.843], [0.321, 6.474, 22.853], [3.824, 10.353, 21.372], [0.223, 7.853, 18.274], [7.323, 6.472, 22.848], [2.074, 3.992, 21.087], [3.895, 2.424, 18.471], [7.437, 0.237, 19.238], [4.592, 2.376, 14.845], [5.857, 1.529, 18.739], [0.325, 3.663, 22.902], [7.196, 7.821, 18.596], [5.572, 7.768, 22.478], [0.322, 10.355, 21.373], [9.111, 6.251, 15.251], [7.321, 3.663, 22.904], [0.679, 2.414, 18.231], [0.322, 8.916, 22.902], [9.07, 1.269, 20.892], [3.708, 5.844, 15.977], [3.79, 4.231, 17.276], [0.305, 0.172, 19.329], [2.015, 10.472, 17.222], [0.734, 9.134, 16.719], [8.974, 6.899, 18.86], [9.072, 7.769, 22.479], [9.074, 6.52, 20.894], [3.824, 6.472, 22.85], [5.572, 2.517, 22.478], [5.57, 1.268, 20.892], [0.322, 1.222, 22.845], [0.496, 3.305, 16.341], [7.321, 8.914, 22.903], [1.84, 4.755, 17.479], [5.57, 6.516, 20.895], [9.208, 8.402, 15.669], [9.073, 2.517, 22.478], [2.072, 7.77, 22.482], [9.435, 10.268, 17.094], [7.376, 5.376, 19.328], [0.323, 5.107, 21.379], [5.574, 9.239, 21.086], [3.823, 5.106, 21.377], [7.323, 1.221, 22.849], [2.123, 1.218, 18.745], [7.323, 5.104, 21.377], [2.071, 6.52, 20.898], [2.073, 2.517, 22.474], [7.324, 10.355, 21.375], [3.822, 3.663, 22.902], [6.65, 5.436, 13.727], [5.095, 9.952, 16.424], [3.522, 6.667, 12.394], [3.813, 7.856, 18.998], [9.071, 2.847, 17.073], [2.607, 2.883, 15.978], [8.722, 5.801, 17.205], [3.304, 2.121, 15.058], [3.131, 7.026, 15.75], [9.984, 8.68, 13.637], [2.722, 1.068, 14.35], [4.443, 8.979, 17.124], [8.724, 9.744, 15.998], [4.039, 9.084, 18.452], [2.075, 7.483, 16.56], [2.243, 8.899, 11.37], [3.853, 10.096, 13.79], [5.125, 10.172, 15.094]]}, "structure_after_r2SCAN": {"cell_angstrom": [10.5, 10.5, 28.0], "elements": "Si O O O O Si Si O O O Si O Si O O Si Si O Si Si O O O O O O O Si O O Si O O O O O O O Si O Si Si O O Si O Si O O O O Si O O O O Si O O O Si O O Si O O Si O O Si Si Si O O O O Hf O O Hf Hf O O O O O Hf O O O O O Hf O O O Hf O O O O O O Hf O O Hf Hf Hf O O O O O Hf O O Hf Hf Hf O O Hf O O Hf O O O O Hf Hf O O Hf O Hf O Hf Hf O Hf Hf O B B O O O O O B B Li O O B B O O Li O", "tags": "111110100100100011010101010011010011110010011010100100100001111001011011112111211211121112121122212211112122121221111112222221212122112222122222111111111111111111", "positions_angstrom": [[1.033, 3.532, 10.924], [5.023, 8.737, 12.527], [1.254, 0.499, 12.402], [7.198, 9.858, 11.68], [9.795, 6.731, 13.206], [1.683, 9.349, 5.819], [9.117, 6.947, 9.464], [3.358, 4.165, 8.415], [4.925, 0.256, 5.577], [6.036, 6.555, 13.674], [9.61, 0.079, 6.004], [5.833, 0.377, 8.044], [3.919, 2.021, 11.155], [0.012, 7.313, 8.696], [5.95, 8.423, 5.248], [5.747, 9.278, 8.314], [8.774, 2.133, 9.866], [2.403, 2.717, 11.458], [7.364, 8.308, 6.092], [6.684, 3.089, 12.078], [2.105, 6.207, 7.663], [0.33, 4.347, 12.159], [8.967, 1.576, 5.826], [10.058, 9.324, 11.603], [4.511, 8.769, 7.368], [5.472, 9.085, 9.895], [7.072, 8.589, 7.675], [4.584, 9.181, 5.774], [8.835, 0.535, 10.118], [0.619, 1.9, 14.719], [1.116, 0.447, 8.124], [5.097, 3.018, 11.617], [8.209, 4.13, 6.516], [3.106, 8.949, 5.096], [1.191, 6.713, 11.53], [8.28, 10.306, 14.976], [7.65, 2.847, 10.784], [7.087, 2.055, 13.236], [8.014, 2.541, 6.748], [8.266, 6.064, 8.416], [4.706, 7.347, 13.311], [0.682, 6.831, 7.291], [0.907, 7.991, 6.213], [8.402, 8.324, 9.934], [5.58, 9.743, 11.39], [1.533, 2.036, 8.11], [8.597, 9.64, 10.848], [8.243, 2.182, 8.32], [1.508, 4.69, 9.866], [2.145, 10.183, 7.131], [6.48, 2.259, 6.34], [1.393, 0.685, 14.041], [10.131, 0.107, 7.561], [10.202, 5.732, 6.635], [6.825, 4.633, 12.553], [7.892, 6.78, 5.922], [8.597, 5.654, 6.866], [3.987, 2.076, 7.15], [8.492, 9.428, 5.684], [9.33, 5.998, 10.74], [2.648, 7.249, 11.265], [3.288, 6.689, 9.867], [10.287, 2.687, 10.228], [5.31, 1.259, 6.781], [0.48, 10.253, 5.125], [3.746, 1.803, 9.579], [3.064, 2.584, 8.348], [1.157, 10.456, 9.688], [4.583, 0.539, 11.596], [2.675, 5.5, 8.982], [1.086, 9.914, 11.215], [10.386, 5.903, 11.961], [7.749, 5.266, 14.656], [6.098, 4.937, 17.231], [2.509, 9.075, 20.842], [1.066, 9.717, 14.673], [9.6, 1.2, 18.462], [4.386, 10.145, 18.919], [9.507, 9.075, 20.84], [6.714, 1.21, 15.01], [2.24, 6.283, 18.443], [4.259, 8.748, 22.654], [6.84, 2.449, 16.614], [10.843, 4.916, 15.149], [7.87, 2.588, 18.929], [2.504, 1.102, 20.64], [7.926, 3.946, 17.445], [0.603, 5.378, 19.091], [4.139, 5.173, 18.898], [6.008, 3.823, 20.84], [6.29, 0.117, 16.923], [9.509, 3.826, 20.844], [6.024, 6.47, 18.572], [3.782, 7.814, 14.576], [4.258, 1.056, 22.594], [0.757, 6.308, 22.605], [4.26, 10.187, 21.124], [0.581, 7.765, 18.186], [7.758, 6.306, 22.6], [2.509, 3.826, 20.839], [4.343, 2.306, 18.21], [7.88, 0.09, 19.004], [4.928, 2.225, 14.876], [6.306, 1.35, 18.504], [0.761, 3.497, 22.654], [7.572, 7.662, 18.337], [6.008, 7.602, 22.23], [0.757, 10.189, 21.125], [9.425, 6.206, 15.12], [7.757, 3.497, 22.656], [1.114, 2.311, 18.058], [0.757, 8.75, 22.653], [9.506, 1.103, 20.644], [4.106, 5.9, 15.946], [4.167, 4.121, 17.049], [0.759, -0.032, 18.999], [2.526, 10.416, 16.966], [1.074, 9.168, 16.75], [9.359, 6.77, 18.655], [9.507, 7.603, 22.231], [9.509, 6.354, 20.646], [4.259, 6.306, 22.602], [6.007, 2.351, 22.23], [6.006, 1.102, 20.644], [0.758, 1.056, 22.597], [0.865, 3.308, 16.181], [7.756, 8.748, 22.655], [2.23, 4.674, 17.253], [6.006, 6.35, 20.647], [9.542, 8.294, 15.599], [9.508, 2.351, 22.23], [2.507, 7.604, 22.234], [9.746, 10.25, 16.879], [7.765, 5.239, 19.1], [0.758, 4.941, 21.131], [6.009, 9.073, 20.838], [4.259, 4.94, 21.129], [7.759, 1.055, 22.601], [2.591, 1.142, 18.503], [7.758, 4.938, 21.128], [2.507, 6.354, 20.649], [2.508, 2.351, 22.226], [7.759, 10.189, 21.127], [4.258, 3.497, 22.654], [6.864, 5.447, 13.637], [5.514, 9.754, 16.23], [3.668, 6.601, 12.334], [4.234, 7.72, 18.842], [9.514, 2.756, 16.932], [2.91, 2.819, 15.791], [9.126, 5.631, 17.035], [3.62, 2.001, 14.944], [3.444, 7.036, 15.698], [10.139, 8.706, 13.617], [3.016, 0.992, 14.199], [4.87, 8.774, 16.932], [9.078, 9.64, 15.801], [4.472, 8.922, 18.256], [2.394, 7.467, 16.506], [2.347, 8.859, 11.326], [3.92, 9.792, 13.984], [5.483, 9.997, 14.904]]}, "run_times": ["melt and quench of 2 cells with the learned potential PET-MAD, 64 runs (162 atoms): 2,270 to 5,914 s each on 4 vCPUs (AMD EPYC, Intel Xeon).", "r²SCAN relaxation, 128 runs (162 atoms): 100 to 643 s each on 16 vCPUs (AMD EPYC, Intel Xeon).", "HSE06 single point, 4 runs (162 atoms): 391 to 588 s each on 16 vCPUs (AMD EPYC)."]}